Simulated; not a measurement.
{"step": "Ti(N(CH3)2)2Cl2* → Ti(N(CH3)2)Cl2* + N(CH3)2*", "covered_by": "Cl*, 10 in the cell, or 7.3 a nm²", "face": "γ-TiAl(110)", "about": "Part of a network of reactions for the thermal atomic layer deposition of TiAl on itself. The slab was cut from the crystal at rev-vdW-DF2's lattice (a = 2.808, c = 4.064 Å), and is 8.4 Å thick, with its lowest 57% of atoms held and Al outermost. Its indices are those of the usual four-atom cell, whose a is √2 times that one. In rev-vdW-DF2 it had the lowest surface energy, by only 1 to 3%, of 8 endings of 5 low-index faces that aren't polar, each in its smallest cell, at chemical potentials midway between those of the film's equilibria with its two neighbouring solids. In rev-vdW-DF2's tests of this slab with Cl, CO and an adatom, a finer k-mesh than the energies' moved an energy of adsorption by up to 0.02 eV (1.3%), a wider cell (where the site was the same) by 0.02 eV (1.4%), and more held layers by 0.09 eV (6.0%), where the percentages are of those energies' mean size. The film is taken to be this form of the crystal, though it may grow in another, or be amorphous. The clean slab has no moment in rev-vdW-DF2, but r²SCAN+rVV10 has a magnetic state that is 5 meV an atom lower, which isn't used.", "method": "Plane-wave PAW DFT in our DFT code. rev-vdW-DF2 made the structures and vibrations, from starts that learned potentials proposed, and r²SCAN+rVV10, optB88-vdW and RPBE are single points on those structures. optB88-vdW is close kin to rev-vdW-DF2, so their agreement shows little. RPBE has no dispersion, so it binds large fragments too weakly, to the slab and to each other. A star marks what is adsorbed. Energies are electronic, with no zero-point energy unless they say so. PET-MAD ran with D3 dispersion. The slab is Al48Ti36, with its lowest 48 atoms held, in a cell of 1.37 nm² by 27.5 Å, with a dipole correction. Its k-mesh is 2×2 shifted for structures and 3×3 for energies, which are extrapolated from a Gaussian smearing of 0.2 eV. Each energy had a search for lower electronic states. rev-vdW-DF2's also tested for a magnet, and the other methods have spin only where it found one. In a bond or a structure the slab's atoms are marked (s) and the layer's (l), and z is from the slab's highest atom under the layer alone. Atoms count as bonded within 1.22 times the sum of their covalent radii plus 0.1 Å, and hollows of different stacking aren't told apart. Wavenumbers are with the slab held still, so by the reduced mass the stretch of a bond to one of its atoms is too low, by up to about half where that atom is much the lighter. The layer is held still too, so the stretch of a heavy atom's bond to one of its light atoms can be several times too low. The layer's copies are spectators, and whatever the equation names is added to them. Every structure has that same count, which stay whole on the slab but are arranged anew, and its energy is taken against the layer alone, as its own search arranged it, which needn't be the lowest way. What is added can squeeze the spectators into the rest of a small cell, which can cost more than on a wide face at this coverage. Only a metal atom that is added, bare or in a complex, may bond to spectators, and not if one of its ligands is their like. Any other bond to one counts as another species, and so as another step. Whether such a layer would form, or last at a process's temperature, isn't tested here. Each reactant and product is at its lowest found, in a cell of its own with the whole layer. But Ti(N(CH3)2)2Cl2* was sought by landing the free molecule, so a lower form may lie behind a barrier. A path may pass through such a form, and the values still count from the given one.", "the_layer_alone_in_rev-vdW-DF2": {"copies_by_their_bonds": {"Cl to 2 Al": 5, "Cl to 1 Al and 2 Ti": 3, "Cl to 1 Al": 2}, "it_rebuilds_the_face": "It moves atoms of the slab by up to about 1.5 Å."}, "search": "The learned potential PET-MAD began 18 scans and 40 guesses with the bonds half made, tried tops in 64 further arrangements of the spectators, and refined the lowest. DFT tried 2 of its lowest paths, and a lower one may exist. Moves between sites, of the spectators too, are taken to be faster than the step.", "known_errors": ["Against 15 barriers of small molecules on Ru, Rh, Ir and NiAl, derived from measurements (three are those of functionals that match molecular beams, one of them RPBE), the mean absolute error was 0.41 eV (46% of the mean size) in rev-vdW-DF2, 0.50 (55%) in r²SCAN+rVV10, 0.35 (39%) in optB88-vdW and 0.16 (18%) in RPBE. On average rev-vdW-DF2 put the 7 from the gas 0.56 eV (77%) too low, the 5 splittings on the surface 0.29 eV (31%) too low and the 3 recombinations 0.28 eV (22%) too high. In rev-vdW-DF2, 29 differences between them of over 0.2 eV (0.87 on average) were 58% off, and 86% had the right sign. So rev-vdW-DF2 missed our pass mark (0.2 eV and 25%, with differences under 50% off and 85% right in sign). RPBE met it. Trends between faces are barely tested. No measured case had a halogen, a precursor or a large ligand, or was on Mo or a silicide.", "In all 26 whole reactions that were checked against tabulated enthalpies (of metal halides, carbonyls and RuO₄), all four methods put the way from the gaseous precursor to the film too far uphill, by a mean 1.6 to 1.9 eV a molecule (47% to 57% of the mean size). Their spread doesn't show this error, and how it's shared among the steps is unknown.", "That check is of clean faces. Among spectators only two values were checked, water's binding among O on Ru and CO's barrier to burning among O on Rh (with 0.44 of a layer, against the measured 0.5), and the mean absolute error was 0.18 eV (20% of the mean size) in rev-vdW-DF2, 0.33 (37%) in r²SCAN+rVV10, 0.18 (21%) in optB88-vdW and 0.27 (30%) in RPBE. These are too few for a pass.", "A lower arrangement may exist. A fragment that is no step's reactant has seldom had such a start.", "Of 161 random states and tops on covered faces, a search twice as long from another seed found one lower by over 0.1 eV for 29 (18%), by 1.12 eV at most, and only a higher one for 25. It found one for 1 of the 2 that had none.", "In 14 random cases with no spin in the narrower cells, VASP's r²SCAN+rVV10 gave the saddles' heights over their two ends within 0.008 eV of this program's on average (1.0% of their mean size), and 0.04 eV at worst."], "outcome": "The top is a saddle that was converged on DFT's forces, with a negative curvature along its mode. DFT relaxations from its two sides gave the structures before and after it. Those could stop at 0.05 eV/Å, so either may be a shelf and no true minimum.", "top_above_the_reactants_eV": {"covered": {"optB88-vdW": 1.0}, "clean": {"rev-vdW-DF2": 0.67, "r²SCAN+rVV10": 0.75, "optB88-vdW": 0.68, "RPBE": 0.57}}, "top_above_the_free_molecule_eV": {"covered": {"r²SCAN+rVV10": -0.09, "optB88-vdW": -0.13, "RPBE": 3.02, "signs": "differ, but only by RPBE's"}, "clean": {"rev-vdW-DF2": -1.66, "r²SCAN+rVV10": -1.75, "optB88-vdW": -1.73, "RPBE": 0.13}}, "rise_of_the_top_from_the_clean_face_eV": {"r²SCAN+rVV10": 1.67, "optB88-vdW": 1.6, "RPBE": 2.89, "signs": "agree"}, "rates": {"about": "By transition-state theory, at kT/h over the highest in free energy of the top and the two sides, with no tunnelling, diffusion or count of equivalent paths. Where two fragments meet, a constant is per site, and is to be multiplied by both coverages. The adsorbate's atoms vibrate harmonically on a rigid slab, with imaginary modes and those under 50 cm⁻¹ raised to that, which understates the entropy of what is loosely bound. They leave out the layer's own vibrations and the entropy of its arrangements. The products apart have no energy here, so no rise to them is counted.", "°C": [200, 300, 400], "forward": {"rev-vdW-DF2_zero_point_change_to_the_top_eV": 0.03, "rev-vdW-DF2_prefactor_over_the_top_at_300_°C_per_s": "3.2e+09", "log10_rate_constant_per_s": {"rev-vdW-DF2": [0.6, 2.1, 3.2], "r²SCAN+rVV10": [0.4, 1.9, 3.0], "optB88-vdW": [-1.3, 0.5, 1.8], "RPBE": [-20.8, -15.6, -11.9], "range": [21.4, 17.7, 15.1], "range_without_RPBE": [1.9, 1.6, 1.4]}}, "from_the_gas": {"about": "Of an ideal gas that is trapped at every collision, and then either leaves or takes this step, on 15 sites a nm². It assumes a free way to where the path begins, which may be a ready hole in the layer, so the real chance may be orders of magnitude lower.", "collisions_per_site_and_s_at_10_Pa": [5600.0, 5100.0, 4700.0], "log10_chance_per_collision_if_the_way_in_is_free": {"rev-vdW-DF2": [-8.3, -8.2, -8.1], "r²SCAN+rVV10": [-8.1, -8.1, -8.0], "optB88-vdW": [-7.6, -7.7, -7.7], "RPBE": [-41.2, -35.4, -31.3], "range": [33.6, 27.7, 23.6], "range_without_RPBE": [0.7, 0.5, 0.4]}}}, "in_rev-vdW-DF2": {"apart": {"Ti(N(CH3)2)2Cl2*": "Cl to 1 Al"}, "along_the_path": {"before": {"eV_against_the_top_on_the_structures_mesh": -0.54, "parting_Ti1–N15_Å": 2.23, "bonded": "Ti to 4 Al and 1 Ti; N to 1 Al; Cl to 1 Al (×2)"}, "top": {"eV_against_the_top_on_the_structures_mesh": 0.0, "parting_Ti1–N15_Å": 3.3, "bonded": "Ti to 4 Al and 1 Ti; N to 1 Al; Cl to 1 Al (×2)"}, "after": {"eV_against_the_top_on_the_structures_mesh": -0.47, "parting_Ti1–N15_Å": 4.04, "bonded": "Ti to 4 Al and 1 Ti; N to 2 Al; Cl to 1 Al (×2)"}}, "at_the_top": {"bonds_to_the_slab_Å": {"Ti1–Al(s)": [2.93, 3.08, 3.1], "Ti1–Ti(s)": [3.04], "N15–Al(s)": [1.89], "Cl20–Al(s)": [2.44], "Cl21–Al(s)": [2.42]}, "own_bonds_Å": {"Ti1–N6": 1.89, "C2–N6": 1.45, "Ti1–C7": 2.65, "N6–C7": 1.47, "C11–N15": 1.46, "N15–C16": 1.46, "Ti1–Cl20": 2.36, "Ti1–Cl21": 2.38}, "bader_charge_e": -1.07, "bader_charges_e": {"Ti1": 1.44, "C2": 0.34, "N6": -1.09, "C7": 0.28, "C11": 0.32, "N15": -1.35, "C16": 0.33, "Cl20": -0.72, "Cl21": -0.74}, "work_function_eV": {"the_layer_alone": 5.27, "with_it": 4.27}, "wavenumbers_cm-1": "68i 71 85 92 98 103 128 133 136 152 164 177 191 197 201 220 258 273 287 298 306 321 338 353 362 508 563 884 933 1026 1027 1038 1062 1091 1106 1118 1123 1212 1229 1380 1383 1400 1401 1403 1411 1417 1423 1437 1443 1454 1460 2869 2877 2890 2903 2907 2915 2947 2968 2978 3028 3039 3071", "to_the_nearest_spectators_Å": ["H18–Cl(l) 2.47", "H5–Cl(l) 2.53", "H4–Cl(l) 2.56"]}}, "notes": ["Ti(N(CH3)2)2Cl2* is bound differently on the clean face (Ti to 4 Al and 1 Ti; N to 1 Al (×2); Cl to 1 Al (×2)), so the two faces' values are of unlike states.", "In RPBE the reactant lies above the free molecule at this structure, so barriers and rates from that state mean little there."], "doubts": ["The barrier to getting through the layer from the gas has no estimate here, and may be what limits this step.", "Some of these results are doubtful; see the notes after them."], "notes_on_the_results": {"doubts": ["Ti(N(CH3)2)2Cl2*, with the layer, moves an atom of the slab by about 1.85 Å, so it doesn't simply lie on the face as that was cut.", "The top, with the layer, moves an atom of the slab by about 1.79 Å, so it doesn't simply lie on the face as that was cut.", "The layer itself may not last. In rev-vdW-DF2 a structure of it in which one of the slab's atoms left its site lay 0.28 eV lower, and was set aside."]}, "run_times": ["a search for a fragment's layers with the learned potential PET-MAD (108 atoms): 5,760 s on 16 vCPUs (AMD EPYC).", "anneals by molecular dynamics, and relaxations with a learned potential, and not DFT (94 atoms): 125 s on one shared H100.", "relaxations with a learned potential, and not DFT (94 atoms): 2 s on one shared H100.", "rev-vdW-DF2 relaxation of a slab in our DFT code, 5 runs (94 atoms): 84 to 221 s each on 16 vCPUs (AMD EPYC, Intel Xeon).", "rev-vdW-DF2 single point on a slab in our DFT code, with a search for lower electronic states, 4 runs (94 to 115 atoms): 35 to 1,424 s each on 16 vCPUs (AMD EPYC, Intel Xeon).", "a search for a fragment's poses with the learned potential PET-MAD (105 atoms): 1,780 s on 16 vCPUs (AMD EPYC).", "a search for a step's saddles with the learned potential PET-MAD, 2 runs (105 to 115 atoms): 1,184 to 1,570 s each on 16 vCPUs (AMD EPYC).", "a search for a fragment's poses among spectators with the learned potential PET-MAD (115 atoms): 2,141 s on 16 vCPUs (AMD EPYC).", "rev-vdW-DF2 search for a saddle and its ends in our DFT code, with the learned potential PET-MAD choosing the steps (115 atoms): 2,216 s on 16 vCPUs (AMD EPYC).", "r²SCAN+rVV10 single point on a slab in our DFT code, with a search for lower electronic states, 2 runs (94 to 115 atoms): 369 to 444 s each on 16 vCPUs (Intel Xeon).", "optB88-vdW single point on a slab in our DFT code, with a search for lower electronic states, 2 runs (94 to 115 atoms): 175 to 254 s each on 16 vCPUs (Intel Xeon).", "RPBE single point on a slab in our DFT code, with a search for lower electronic states, 2 runs (94 to 115 atoms): 47 to 95 s each on 16 vCPUs (AMD EPYC, Intel Xeon).", "rev-vdW-DF2 force constants of an adsorbate by finite differences in our DFT code, 4 runs (115 atoms): 489 to 1,486 s each on 16 vCPUs (AMD EPYC, Intel Xeon)."]}